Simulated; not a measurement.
{"case": "B in place of Si at the interface of SiO₂ on Si(110), abrupt model", "method": "The results below are calculated by density functional theory, and not measured. Each follows the name of its functional. The learned potential PET-MAD relaxed 295 starting structures. From its lowest and displacements of the best, r²SCAN in our DFT code (PAW, 500 eV, Gaussian smearing of 0.1 eV) relaxed 32 to 0.02 eV/Å on a shifted 3×3 k-mesh, and gave the listed sites' values on 6×5. The slab has a dipole correction. Its two ends are held, at the distance that PET-MAD's relaxation or else the clean cell gave, unless r²SCAN's stress across it was over 0.3 GPa and so reset that. HSE06, also in our DFT code, ran on the whole cell at r²SCAN's structures. Its value is its difference from r²SCAN on 3×3, added to r²SCAN's. Taking that on 2×2 instead moves the energies and shifts that are given by up to 0.09 eV. For the lower density, only each region's lowest site, and any undistorted rival of a distorted one, were relaxed again by r²SCAN in a wider cell, with spin where they had it and values on 3×3. The meshes leave a change of under about 0.03 eV between the densities unresolved. A site has spin only where a moment is given. Nothing has spin–orbit coupling.", "check_against_measurements": "This method failed its check against measurements: at Si/SiO₂, r²SCAN missed six segregation energies from silicon's interior by 0.46 eV (root mean square), binding all five donors and acceptors 0.4 to 0.5 eV too weakly, and HSE06 did no better. Four energies that involve the oxide's interior put the dopant 2.5 to 4.6 eV too high there, and five potential steps missed measured changes in the band offset, mostly at unknown densities of dopant, by 1.06 eV, against 0.64 eV for guessing no change. No measurement tested the offsets themselves, which site is lowest, or any interface but SiO₂ on Si and on SiC.", "numerical_checks": "In 13 cases at insulators, r²SCAN single points in VASP came within 0.06 eV of our DFT code's for one segregation energy each and any shift, and a finer k-mesh moved those by up to 0.03 eV. A longer search found one lower site for that energy, of N by 0.18 eV, and a form of Se in Si that only a dense sheet can take.", "limits": "This is one ordered interface at 0 K, with one dopant atom in each cell. It has no steps, dislocations, vacancies, clusters or second phases, which can dominate a real sample, and nothing tests whether so much of the dopant would dissolve.", "interface": "Calculated figures here are r²SCAN's, unless another method is named. The slab has 30 Å of Si(110), at r²SCAN's lattice constant (a = 5.444 Å), under 16 Å of SiO₂. The oxide is one small network of SiO₄ tetrahedra, of about 2.2 g/cm³ on average, which stands in for the glass but repeats with the cell. The middle of its widest cage is about 2.9 Å from the nearest atom. No bond dangles, and hydrogen closes both outer faces. The cell has six Si atoms that bond both to O and to the semiconductor, with which they are counted. They lie in one plane, and each has one O neighbour. It is from 176 networks that were annealed by switching bonds under a model of springs. Of the denser ones with this bonding, the learned potential PET-MAD picked and annealed four of low energy, and r²SCAN's energies chose among those. A real interface has many local structures, and this is only one. It was relaxed in r²SCAN with its top free, and its outer atoms at both ends are held from then on. Two dozen coolings of 3 ps with PET-MAD, which began at 700 to 1900 K, all returned to it.", "definitions": "The segregation energy is that of the cell with B on the lowest site found at the interface, less that with it on the lowest found in one side's interior, both in place of Si. It is negative where the dopant prefers the interface, which reaches from about 4.8 Å under the boundary to 3.0 Å over it. The boundary is the height at which Si, below, meets SiO₂. The energies in sites count from that lowest site at the interface. Every cell is neutral and has one dopant, so in an interior too the dopants form a sheet. Its carriers can pass to the other side, 1 to 2 nm away, so that reference isn't a bulk crystal's at a set Fermi level. The shift, or potential step, is the rise that the dopant gives to the bands of SiO₂ against those of Si, from the electrostatic potential at each side's deep atoms. B was also tried in place of O or as an interstitial, with DFT only where the potential put that near the lowest. Sites that replace different atoms are compared at the chemical potentials that the crystals Si and SiO₂ set, which is the oxygen-poor limit, with silica or germania in the quartz form.", "warnings": ["Some of these results are doubtful; see the notes after them."], "dopant_density_in_1e14_per_cm2": 1.59, "segregation_energy_eV": {"from the interior of Si": {"r2SCAN": -0.07, "HSE06": -0.05}, "from the interior of SiO₂": {"r2SCAN": null, "HSE06": null}}, "potential_step_eV": {"r2SCAN": 0.35, "HSE06": 0.32}, "lowest_site_at_the_interface": {"relaxed_in": "r2SCAN", "place": "the second atomic layer of Si", "sort": "in place of Si", "height_over_the_boundary_A": -2.6, "neighbours": "4 Si at 2.03 to 2.13 Å", "replaces_atom": 8}, "partition_energy_eV": {"inside SiO₂ less inside Si": {"r2SCAN": null, "HSE06": null}}, "at_a_lower_density_in_r2SCAN": {"dopant_density_in_1e14_per_cm2": 0.8, "segregation_energy_eV": {"from the interior of Si": -0.05, "from the interior of SiO₂": null}, "potential_step_eV": 0.25, "neighbours_at_the_interface": "4 Si at 2.05 to 2.12 Å"}, "sites": [{"relaxed_in": "r2SCAN", "place": "the interior of Si", "sort": "in place of Si", "height_over_the_boundary_A": -14.1, "neighbours": "4 Si at 2.08 Å", "replaces_atom": 44, "counts_as_the_interface": false, "energy_eV": {"r2SCAN": 0.07, "HSE06": 0.05}}, {"relaxed_in": "r2SCAN", "place": "the fifth atomic layer of Si", "sort": "in place of Si", "height_over_the_boundary_A": -8.4, "neighbours": "4 Si at 2.07 to 2.09 Å", "replaces_atom": 27, "counts_as_the_interface": false, "energy_eV": {"r2SCAN": 0.07}, "raises_the_upper_ends_levels_against_the_lowers_by_eV": {"r2SCAN": 0.15}}, {"relaxed_in": "r2SCAN", "place": "the third atomic layer of Si", "sort": "in place of Si", "height_over_the_boundary_A": -4.6, "neighbours": "4 Si at 2.05 to 2.09 Å", "replaces_atom": 17, "counts_as_the_interface": true, "energy_eV": {"r2SCAN": 0.02, "HSE06": 0.01}, "potential_step_eV": {"r2SCAN": 0.25, "HSE06": 0.24}}, {"relaxed_in": "r2SCAN", "place": "the third atomic layer of Si", "sort": "in place of Si", "height_over_the_boundary_A": -4.6, "neighbours": "4 Si at 2.06 to 2.10 Å", "replaces_atom": 15, "counts_as_the_interface": true, "energy_eV": {"r2SCAN": 0.08}, "potential_step_eV": {"r2SCAN": 0.24}}, {"relaxed_in": "r2SCAN", "place": "the second atomic layer of Si", "sort": "in place of Si", "height_over_the_boundary_A": -2.6, "neighbours": "4 Si at 2.03 to 2.13 Å", "replaces_atom": 8, "counts_as_the_interface": true, "energy_eV": {"r2SCAN": 0.0, "HSE06": 0.0}, "potential_step_eV": {"r2SCAN": 0.35, "HSE06": 0.32}}, {"relaxed_in": "r2SCAN", "place": "the second atomic layer of Si", "sort": "in place of Si", "height_over_the_boundary_A": -2.6, "neighbours": "4 Si at 2.05 to 2.12 Å", "replaces_atom": 10, "counts_as_the_interface": true, "energy_eV": {"r2SCAN": 0.08}, "potential_step_eV": {"r2SCAN": 0.32}}, {"relaxed_in": "r2SCAN", "place": "the first atomic layer of Si", "sort": "in place of Si", "height_over_the_boundary_A": -0.8, "neighbours": "1 O at 1.42 Å and 2 Si at 2.07 to 2.12 Å", "replaces_atom": 2, "counts_as_the_interface": true, "energy_eV": {"r2SCAN": 0.38}, "potential_step_eV": {"r2SCAN": 0.18}}, {"relaxed_in": "r2SCAN", "place": "the interior of SiO₂", "sort": "in place of Si", "height_over_the_boundary_A": 6.3, "neighbours": "4 O at 1.44 to 1.47 Å", "replaces_atom": 116, "moment_muB": {"r2SCAN": 0.5}, "counts_as_the_interface": false, "energy_eV": {"r2SCAN": 2.93}, "raises_the_upper_ends_levels_against_the_lowers_by_eV": {"r2SCAN": 2.44}}, {"relaxed_in": "r2SCAN", "place": "the interior of SiO₂", "sort": "in place of Si", "height_over_the_boundary_A": 6.4, "neighbours": "4 O at 1.43 to 1.50 Å", "replaces_atom": 108, "moment_muB": {"r2SCAN": 0.5}, "counts_as_the_interface": false, "energy_eV": {"r2SCAN": 3.04}, "raises_the_upper_ends_levels_against_the_lowers_by_eV": {"r2SCAN": 2.38}}, {"relaxed_in": "r2SCAN", "place": "the interior of SiO₂", "sort": "in place of O", "height_over_the_boundary_A": 8.7, "neighbours": "1 O at 1.68 Å and 2 Si at 1.95 to 1.97 Å", "replaces_atom": 157, "moved_off_that_site_A": 0.8, "moment_muB": {"r2SCAN": 1.0}, "counts_as_the_interface": false, "energy_eV": {"r2SCAN": 2.6}, "raises_the_upper_ends_levels_against_the_lowers_by_eV": {"r2SCAN": 0.39}}], "change_in_an_electrons_potential_energy": {"about": "In r²SCAN, with the dopant on that lowest site: the median over the other atoms in slices of 4 Å, against the deep atoms of Si.", "height_over_the_boundary_A": [-30, -27, -23, -18, -13, -9, -5, -2, 2, 6, 10, 14, 16], "eV": [-0.01, -0.01, -0.01, 0.01, 0.06, 0.14, 0.28, 0.28, 0.32, 0.35, 0.35, 0.35, 0.35]}, "why_null": ["For r²SCAN's segregation energy from SiO₂, HSE06's segregation energy from SiO₂, r²SCAN's partition energy, HSE06's partition energy and the lower density's energy from SiO₂: inside SiO₂ the dopant trades charge with Si, so that its energy there is largely that of charging the slab, and depends on its depth."], "structures": {"about": "Cartesian positions in Å, both relaxed in r²SCAN. The doped one has the lowest site at the interface, and began from PET-MAD's relaxed structure. Atoms count from 1.", "cell": [[6.668, 0.0, 0.0], [0.0, 9.4299, 0.0], [0.0, 0.0, 60.9829]], "boundary_z": 37.24, "held_atoms": [91, 92, 93, 94, 95, 96, 97, 98, 99, 100, 101, 102, 104, 106, 117, 118, 125, 126, 127, 128, 137, 143, 154, 155, 166], "clean": ["Si 4.571 6.279 36.645", "Si 4.229 8.581 36.469", "Si 6.435 0.035 36.541", "Si 2.240 3.144 36.678", "Si 2.342 5.548 36.614", "Si 6.650 2.376 36.576", "Si 3.304 2.419 34.663", "Si 5.580 3.126 34.613", "Si 3.209 0.052 34.579", "Si 1.186 6.282 34.656", "Si 5.652 5.469 34.716", "Si 0.985 8.660 34.629", "Si 2.216 3.166 32.716", "Si 4.475 6.299 32.797", "Si 4.385 8.659 32.703", "Si 2.254 5.518 32.715", "Si 6.608 0.000 32.681", "Si 0.001 2.353 32.690", "Si 5.564 5.518 30.839", "Si 5.549 3.158 30.787", "Si 1.079 8.649 30.774", "Si 1.122 6.297 30.797", "Si 3.300 0.005 30.772", "Si 3.328 2.365 30.798", "Si 4.448 6.295 28.897", "Si 4.425 8.651 28.858", "Si 6.644 0.012 28.855", "Si 2.217 3.151 28.871", "Si 2.225 5.507 28.873", "Si 6.659 2.371 28.864", "Si 3.327 2.365 26.945", "Si 5.549 3.153 26.941", "Si 3.319 0.007 26.935", "Si 1.109 6.295 26.949", "Si 5.553 5.510 26.962", "Si 1.097 8.653 26.938", "Si 2.216 3.151 25.020", "Si 4.441 6.294 25.031", "Si 4.435 8.651 25.015", "Si 2.218 5.509 25.023", "Si 6.657 0.008 25.014", "Si 6.661 2.366 25.018", "Si 5.551 5.508 23.102", "Si 5.550 3.151 23.094", "Si 1.103 8.651 23.092", "Si 1.106 6.293 23.097", "Si 3.326 0.007 23.091", "Si 3.328 2.364 23.095", "Si 4.440 6.293 21.175", "Si 4.439 8.650 21.168", "Si 6.661 0.006 21.167", "Si 2.217 3.149 21.170", "Si 2.217 5.507 21.172", "Si 6.662 2.364 21.169", "Si 3.329 2.363 19.245", "Si 5.552 3.149 19.244", "Si 3.329 0.005 19.243", "Si 1.107 6.292 19.246", "Si 5.552 5.506 19.248", "Si 1.106 8.649 19.244", "Si 2.219 3.148 17.320", "Si 4.442 6.291 17.322", "Si 4.441 8.648 17.319", "Si 2.219 5.505 17.321", "Si 6.664 0.004 17.319", "Si 6.664 2.362 17.320", "Si 5.553 5.504 15.397", "Si 5.554 3.147 15.395", "Si 1.108 8.648 15.395", "Si 1.108 6.290 15.396", "Si 3.331 0.003 15.394", "Si 3.331 2.361 15.396", "Si 4.443 6.289 13.471", "Si 4.443 8.647 13.470", "Si 6.666 0.003 13.470", "Si 2.220 3.146 13.470", "Si 2.220 5.503 13.471", "Si 6.666 2.360 13.471", "Si 3.333 2.359 11.547", "Si 5.555 3.145 11.547", "Si 3.332 0.002 11.546", "Si 1.109 6.289 11.547", "Si 5.555 5.502 11.547", "Si 1.110 8.646 11.547", "Si 2.221 3.145 9.626", "Si 4.443 6.288 9.626", "Si 4.446 8.644 9.626", "Si 2.223 5.501 9.627", "Si 6.666 0.002 9.626", "Si 0.001 2.357 9.626", "Si 5.557 5.501 7.713", "Si 5.557 3.143 7.713", "Si 1.111 8.644 7.713", "Si 1.111 6.287 7.713", "Si 3.334 0.000 7.713", "Si 3.334 2.357 7.713", "H 4.857 5.996 6.500", "H 6.257 2.648 6.500", "H 0.411 9.139 6.500", "H 1.811 5.792 6.500", "H 4.034 8.935 6.500", "H 2.634 2.852 6.500", "Si 4.274 1.048 41.180", "Si 6.272 7.637 53.025", "Si 4.802 2.743 46.006", "Si 1.332 0.347 51.787", "Si 0.425 6.705 47.900", "Si 3.953 4.402 43.784", "Si 2.494 8.519 49.244", "Si 0.577 8.476 45.537", "Si 4.828 5.593 39.703", "Si 6.190 1.071 43.746", "Si 1.871 2.492 42.396", "Si 2.249 1.293 47.078", "Si 6.578 4.804 42.022", "Si 1.967 6.720 43.481", "Si 3.644 4.397 51.388", "Si 1.376 5.058 53.202", "Si 4.918 6.892 50.216", "Si 0.308 3.654 47.938", "Si 3.022 7.815 40.930", "Si 0.970 3.230 50.886", "Si 4.476 2.793 38.754", "Si 1.809 8.033 38.304", "H 2.606 0.671 52.447", "H 4.770 3.609 51.876", "H 1.354 4.396 54.510", "H 5.333 7.725 54.144", "O 3.150 8.764 37.726", "O 1.012 1.420 43.235", "O 1.479 2.662 47.446", "O 5.158 1.238 42.516", "O 6.112 6.730 49.164", "O 3.151 2.434 37.880", "O 2.795 1.695 41.339", "O 1.851 7.340 48.343", "O 2.905 5.140 52.645", "O 1.627 7.459 44.861", "O 4.143 4.142 39.559", "O 6.168 5.502 40.614", "O 6.495 7.634 46.705", "O 0.851 3.527 41.676", "O 5.483 7.236 51.678", "O 4.911 1.679 39.835", "O 5.569 3.108 47.370", "O 1.568 8.754 50.550", "O 3.301 5.856 43.693", "O 0.481 8.817 37.865", "O 3.603 1.708 46.306", "O 6.211 9.009 44.397", "O 5.806 2.084 44.934", "O 5.246 4.325 42.812", "O 2.604 0.478 48.426", "O 0.521 4.199 52.108", "O 0.326 9.074 52.838", "O 2.570 3.403 50.676", "O 1.343 0.333 46.149", "O 1.835 8.144 39.901", "O 2.863 3.289 43.377", "O 5.754 3.048 37.795", "O 0.614 5.165 47.426", "O 4.194 8.904 40.903", "O 3.713 6.426 40.514", "O 0.188 3.654 49.548", "O 2.327 7.825 42.374", "O 0.743 6.530 53.349", "O 4.311 4.130 45.334", "O 1.723 6.467 37.855", "O 0.627 1.699 51.241", "O 3.970 8.090 49.709", "O 5.160 6.146 38.209", "O 4.092 5.506 50.300", "O 0.724 5.819 42.975"], "doped": ["Si 4.611 6.221 36.661", "Si 4.279 8.564 36.502", "Si 6.490 0.082 36.532", "Si 2.233 3.145 36.647", "Si 2.312 5.590 36.638", "Si 6.507 2.483 36.378", "Si 3.551 2.527 34.726", "B 5.593 3.130 34.685", "Si 3.256 0.110 34.659", "Si 1.137 6.247 34.698", "Si 5.636 5.215 34.781", "Si 1.018 8.655 34.673", "Si 2.207 3.149 32.872", "Si 4.488 6.263 32.930", "Si 4.419 8.639 32.823", "Si 2.263 5.501 32.795", "Si 6.606 0.081 32.793", "Si -0.087 2.454 33.020", "Si 5.558 5.515 30.957", "Si 5.562 3.155 30.989", "Si 1.081 8.682 30.904", "Si 1.109 6.318 30.914", "Si 3.314 0.006 30.902", "Si 3.324 2.371 30.946", "Si 4.445 6.301 29.021", "Si 4.432 8.657 28.985", "Si 6.651 0.023 28.979", "Si 2.217 3.156 29.014", "Si 2.220 5.518 28.998", "Si 6.656 2.380 29.038", "Si 3.327 2.374 27.086", "Si 5.551 3.158 27.099", "Si 3.322 0.016 27.065", "Si 1.107 6.301 27.074", "Si 5.553 5.514 27.091", "Si 1.102 8.659 27.066", "Si 2.217 3.157 25.157", "Si 4.441 6.299 25.161", "Si 4.439 8.657 25.147", "Si 2.219 5.513 25.152", "Si 6.660 0.014 25.144", "Si 6.662 2.372 25.168", "Si 5.553 5.512 23.235", "Si 5.552 3.155 23.238", "Si 1.106 8.656 23.224", "Si 1.107 6.299 23.227", "Si 3.328 0.011 23.223", "Si 3.329 2.369 23.233", "Si 4.442 6.296 21.307", "Si 4.441 8.654 21.301", "Si 6.663 0.011 21.300", "Si 2.219 3.153 21.306", "Si 2.219 5.511 21.304", "Si 6.664 2.368 21.310", "Si 3.331 2.366 19.381", "Si 5.554 3.152 19.382", "Si 3.331 0.008 19.376", "Si 1.108 6.295 19.378", "Si 5.554 5.509 19.381", "Si 1.108 8.653 19.377", "Si 2.221 3.150 17.455", "Si 4.443 6.294 17.455", "Si 4.443 8.651 17.453", "Si 2.220 5.508 17.454", "Si 6.666 0.007 17.452", "Si 6.665 2.365 17.456", "Si 5.555 5.507 15.530", "Si 5.555 3.149 15.530", "Si 1.109 8.650 15.528", "Si 1.110 6.292 15.528", "Si 3.332 0.006 15.527", "Si 3.332 2.363 15.530", "Si 4.444 6.291 13.604", "Si 4.444 8.648 13.603", "Si 6.667 0.004 13.603", "Si 2.222 3.148 13.604", "Si 2.221 5.505 13.604", "Si 6.667 2.362 13.605", "Si 3.334 2.360 11.681", "Si 5.556 3.147 11.681", "Si 3.333 0.003 11.680", "Si 1.110 6.290 11.680", "Si 5.556 5.503 11.681", "Si 1.111 8.647 11.680", "Si 2.222 3.146 9.759", "Si 4.444 6.289 9.759", "Si 4.446 8.645 9.759", "Si 2.224 5.502 9.759", "Si 6.667 0.002 9.758", "Si 0.001 2.358 9.760", "Si 5.557 5.501 7.845", "Si 5.557 3.143 7.845", "Si 1.111 8.644 7.845", "Si 1.111 6.287 7.845", "Si 3.334 0.000 7.845", "Si 3.334 2.357 7.845", "H 4.857 5.996 6.632", "H 6.257 2.648 6.632", "H 0.411 9.139 6.632", "H 1.811 5.792 6.632", "H 4.034 8.935 6.632", "H 2.634 2.852 6.632", "Si 4.300 1.044 41.158", "Si 6.272 7.637 53.025", "Si 4.815 2.726 46.005", "Si 1.332 0.347 51.787", "Si 0.422 6.704 47.896", "Si 3.975 4.398 43.798", "Si 2.491 8.517 49.245", "Si 0.585 8.477 45.534", "Si 4.837 5.576 39.725", "Si 6.212 1.069 43.730", "Si 1.900 2.488 42.398", "Si 2.257 1.292 47.078", "Si 6.602 4.799 42.038", "Si 1.992 6.717 43.497", "Si 3.644 4.397 51.388", "Si 1.376 5.058 53.202", "Si 4.917 6.891 50.215", "Si 0.319 3.650 47.935", "Si 3.043 7.813 40.946", "Si 0.971 3.230 50.886", "Si 4.436 2.783 38.725", "Si 1.847 8.103 38.330", "H 2.606 0.671 52.447", "H 4.770 3.609 51.876", "H 1.354 4.396 54.510", "H 5.333 7.725 54.144", "O 3.254 8.737 37.796", "O 1.041 1.418 43.241", "O 1.500 2.668 47.444", "O 5.204 1.246 42.481", "O 6.107 6.732 49.159", "O 3.053 2.452 37.926", "O 2.822 1.689 41.341", "O 1.848 7.338 48.342", "O 2.905 5.140 52.645", "O 1.645 7.459 44.873", "O 4.163 4.124 39.570", "O 6.178 5.497 40.635", "O 6.497 7.635 46.699", "O 0.877 3.525 41.685", "O 5.483 7.236 51.678", "O 4.901 1.659 39.788", "O 5.589 3.084 47.367", "O 1.565 8.752 50.550", "O 3.324 5.852 43.713", "O 0.591 9.001 37.885", "O 3.616 1.692 46.308", "O 6.230 9.005 44.382", "O 5.808 2.074 44.919", "O 5.273 4.324 42.833", "O 2.603 0.475 48.428", "O 0.521 4.199 52.108", "O 0.326 9.074 52.838", "O 2.571 3.401 50.677", "O 1.343 0.337 46.150", "O 1.850 8.166 39.928", "O 2.891 3.285 43.379", "O 5.660 3.033 37.697", "O 0.610 5.164 47.423", "O 4.224 8.893 40.913", "O 3.714 6.415 40.521", "O 0.194 3.652 49.545", "O 2.356 7.822 42.392", "O 0.743 6.530 53.349", "O 4.324 4.120 45.349", "O 1.693 6.553 37.845", "O 0.626 1.699 51.241", "O 3.967 8.089 49.711", "O 5.175 6.127 38.231", "O 4.093 5.505 50.299", "O 0.751 5.817 42.985"]}, "notes_on_the_results": {"warnings": ["In r²SCAN a site in the third atomic layer of Si is only 0.08 eV over the interface's lowest and gives a shift of +0.24 eV, so the shift hangs on which is taken.", "The doped cell has a partly filled band. So its step includes the band bending in Si by any carriers that balance the dopant's charge, and isn't a change in the band offset."]}, "run_times": ["r²SCAN relaxation in our DFT code, 38 runs (173 to 346 atoms): 79 to 1,125 s each on 16 vCPUs (AMD EPYC).", "search of the dopant's sites with the learned potential PET-MAD (173 atoms): 913 s on 16 vCPUs (AMD EPYC).", "r²SCAN single point in our DFT code, 27 runs (2 to 346 atoms): 4 to 452 s each on 16 vCPUs (AMD EPYC).", "r²SCAN single point in our DFT code, 3 runs (173 atoms): 334 to 726 s each on 32 vCPUs (AMD EPYC).", "HSE06 single point in our DFT code, 4 runs (173 atoms): 136 to 147 s each on 32 vCPUs (AMD EPYC).", "HSE06 single point in our DFT code, 4 runs (173 atoms): 109 to 161 s each on 16 vCPUs (AMD EPYC).", "r²SCAN band edges of a bulk crystal in our DFT code, 2 runs (2 atoms): 4 to 5 s each on 16 vCPUs (AMD EPYC).", "HSE06 band edges of a bulk crystal in our DFT code (2 atoms): 6 s on 16 vCPUs (AMD EPYC)."]}